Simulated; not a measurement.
{"formula": "ZrIr5P", "space_group": "P4/mmm", "property": "Mössbauer parameters", "of": {"nucleus": "193Ir"}, "method": {"name": "r²SCAN", "program": "dft", "known_error": "These runs use's own PAW data, which differ from the ground state's."}, "notes": ["Spin–orbit coupling is left out, which can move the gradients at and beside Ir. In our tests it moved some heavy elements' by next to nothing, and Bi's in Bi₂Se₃ by over half.", "The line was fitted to shifts from −2.26 to +0.26 mm/s, so one outside that range may be further off."], "values": {"sites": {"Ir1": {"isomer_shift_mm_per_s": 0.31, "quadrupole_splitting_mm_per_s": -2.8, "Vzz_1e21_V_per_m2": -18.2, "asymmetry": 0, "Vzz_axis": "along c"}, "Ir2": {"isomer_shift_mm_per_s": -0.02, "quadrupole_splitting_mm_per_s": 0.68, "Vzz_1e21_V_per_m2": 4.39, "asymmetry": 0.1, "Vzz_axis": "at right angles to c"}}, "mean_isomer_shift_mm_per_s": 0.05}, "structure": {"cell": {"a": 3.955, "c": 6.723}, "sites": [["Zr", "1a", 0, 0, 0], ["Ir", "1c", 0.5, 0.5, 0], ["Ir", "4i", 0, 0.5, 0.2948], ["P", "1d", 0.5, 0.5, 0.5]], "relaxed_in": "r²SCAN", "starting_structure": "a calculated one from the Alexandria database"}, "ground_state": {"method": "r²SCAN", "program": "dft", "energy_above_hull_meV_per_atom": 1, "magnetic_order": "none"}, "notes_on_the_results": {"notes": ["The parameters are for atoms at rest. Velocities are for the γ ray of 73 keV. The splitting has the sign of eQVzz, for the ground level's tabulated quadrupole moment Q of +751 mb (Stone, IAEA, INDC(NDS)-0833, 2021). A site's number counts its element's sites in the structure's order.", "By Löwdin's projections in the DFT code, Ir1's d orbitals hold 7.93 electrons, and dxy + dx²−y² − (dxz + dyz)/2 − dz² is −0.06, with z along the axis of Vzz; Ir2's d orbitals hold 8.00 electrons, and dxy + dx²−y² − (dxz + dyz)/2 − dz² is −0.16, with z along the axis of Vzz. These counts move charge from anions to cations, so they compare only between sites with like neighbours, and to about 0.03 electron. A positive imbalance makes Vzz more positive, but uneven p orbitals, which aren't counted, often outweigh it.", "The isomer shift is against Ir metal, from the density at the nucleus by a straight line that is fitted to the measured shifts of 7 sites. So few sites make the known error itself unsure, and five of them are complex ions, which we calculated in salts of our own choice."]}, "run_times": {"this_property": ["r²SCAN single point with electric field gradients (7 atoms, 3,600 k-points): 74 s on 4 vCPUs (Intel Xeon).", "r²SCAN single point with electric field gradients on a coarser k-mesh as a check (7 atoms, 1,728 k-points): 24 s on 4 vCPUs (Intel Xeon).", "r²SCAN single point (7 atoms, 810 k-points): 16 s on 4 vCPUs (AMD EPYC).", "Together these used 7.6 vCPU-minutes."]}}